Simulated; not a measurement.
{"formula": "Tl2ScGaCl6", "space_group": "R-3", "property": "spin–orbit splittings at the band edges", "method": {"name": "r²SCAN with spin–orbit coupling", "program": "dft", "known_error": "In our tests on 11 semiconductors with no atom heavier than tellurium, r²SCAN's split-off energies were typically 5% under the measured ones (in Carrier and Wei, arXiv:cond-mat/0403409), while its gaps are usually too narrow, and its spin splittings have had only one test against measurement (Sakano et al., arXiv:1205.3005)."}, "notes": ["The bands, and so the gap, were made self-consistent with spin–orbit coupling, with no atom moved.", "The crystal has an inversion, which with time reversal keeps every level twofold, so no band's spins are split.", "Coordinates of k are in the reciprocal axes of the conventional cell.", "The remaining notes are on the crystal's structure and ground state.", "The gap of a halide in r²SCAN+rVV10 is typically 25 to 35% too narrow, by our tests."], "structure": {"cell": {"a": 7.674, "c": 16.379}, "sites": [["Tl", "6c", 0, 0, 0.2501], ["Sc", "3a", 0, 0, 0], ["Ga", "3b", 0, 0, 0.5], ["Cl", "18f", 0.0448, 0.4351, 0.7539]], "relaxed_in": "r²SCAN+rVV10", "starting_structure": "a calculated one from the Alexandria database"}, "values": {"r²SCAN_gap_without_the_coupling_eV": 2.93, "r²SCAN_gap_with_the_coupling_eV": 2.84, "valence_top_at": "zone-boundary point k = (0.5, 0, 0.5)", "conduction_bottom_at": "zone-boundary point k = (0, 0, 1.5)", "valence_spin_splitting_meV": 0, "valence_spin_splitting_coefficient_α_eV_Å": 0, "conduction_spin_splitting_meV": 0, "conduction_spin_splitting_coefficient_α_eV_Å": 0}, "ground_state": {"method": "r²SCAN+rVV10", "program": "dft", "energy_above_hull_meV_per_atom": 62, "magnetic_order": "none"}, "notes_on_the_results": {"notes": ["Without the coupling, neither edge is a threefold level that lies clear of the other bands, so no split-off energy is given.", "The remaining notes are on the crystal's structure and ground state.", "The crystal's relaxation began in space group R3 with 10 atoms in the primitive cell, and ended within 0.03 Å of the higher symmetry of space group R-3."]}, "run_times": {"this_property": ["r²SCAN single point, 2 runs (10 atoms): 5 s (50 k-points) and 12 s (162 k-points) on 4 vCPUs (Intel Xeon).", "r²SCAN single point with band energies, 2 runs (10 atoms, 50 k-points): 8 s (bands at 10 k-points) and 20 s (bands at 41 k-points) on 4 vCPUs (Intel Xeon).", "r²SCAN+SOC single point with band energies (10 atoms, 50 k-points, with a search for the band edges over many further k-points): 7 s on 16 vCPUs (Intel Xeon).", "Together these used 4.9 vCPU-minutes."]}}